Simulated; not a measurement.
{"material": "amorphous B₁O₁.₀₉N₀.₂₇ on monolayer MoSe₂", "family": "amorphous insulators on monolayer channels", "design": {"channel": "MoSe2", "host": "B", "guest": null, "share": 0.4, "nitrogen": 0.2}, "what": "one periodic stack of amorphous B₁O₁.₀₉N₀.₂₇ and monolayer MoSe₂, with two interfaces", "formula": "Mo12B67H8N19O76Se24", "method": "A stack is periodic, with one perfect trigonal prismatic sheet of 12 formula units between the two faces of a film of the insulator. The film was melted and quenched alone by the learned potential PET-MAD, with every mass set to 25 u, and four hydrogens on each face, which extra anions balance (two H₂O in an oxide). Restraints kept it within 21 Å, the anions apart, and each hydrogen on an anion near its face. That potential, with D3's dispersion, laid the sheet on the film and set the stack's height. Then r²SCAN+rVV10 relaxed its atoms for up to about eight steps at Γ, and r²SCAN at one other k-point lined up the sheet and the film's middle by the potentials at their atoms. The insulator's edges are medians over 6 cells of the glass alone, which PET-MAD quenched and r²SCAN relaxed. They are from PBE0 with 1/ε∞ of exact exchange, in one snapshot of PET-MAD's zero-point and 300 K vibrations. The sheet is cut from the 2H crystal, as r²SCAN+rVV10 relaxes that. Its edges are the free sheet's in HSE06, each moved as spin–orbit coupling moves r²SCAN's. The code is our DFT code, but for the crystal, the spin–orbit shifts and the glass's ε∞, which are VASP's.", "check_against_measurements": {"summary": "This method failed its check, against 20 barriers for holes by photoemission on MoS₂ and WS₂ of one or more layers. A change of insulator was 1.31 eV off (root mean square), where 0.5 was allowed and predicting no change gives 1.28. The values were 1.0 eV off, and the worst, one each of TiO₂ and ZnO, 2.5 eV. Three changes of channel on silica were 0.95 eV off, against 0.57. Six conduction edges by internal photoemission were from 0.4 eV too low to 1.4 eV too high. These figures are from before hydrogen was tethered to the anions in the melt. The channel's gap, which the barrier for electrons subtracts, is unchecked, as are the density, the permittivity and the bonds.", "properties": {}}, "caveats": ["The barriers rest on the dipoles of the film's faces, which the potential and the assumed amount of hydrogen set, and the standard errors leave that out. The potential feels no long-range field, and nothing keeps a film unpolarised. So a stack's barriers are for the film's middle, between faces whose own can differ by 2 eV. An insulator that is grown on a sheet may meet it quite differently, and its screening of the sheet's gap isn't included.", "A stack has a gap if r²SCAN gives it over 0.3 eV at its one k-point. The others are averaged in, and the mean is unsound if they are the majority.", "By our own rule, a cell is partly crystallised if its cations' strongest Bragg peak is over half a perfect crystal's. Glassy ones have 0.15 to 0.4 of it, and some lie between.", "The hybrid's gaps of these glasses can miss those of real films by about 2 eV either way. Silica's is 9.9 eV against a measured 8.9 (Afanas'ev and Stesmans, 2000).", "The quick quench leaves defects in some films, such as molecules of water, or silicon with under four anions."], "this_stack": {"electron_barrier_ev": 2.094, "hole_barrier_ev": 4.476, "r2scan_gap_at_one_k_point_ev": 1.871}, "mean_of_all_stacks": {"electron_barrier_ev": 2.953, "hole_barrier_ev": 3.617, "percent_with_a_gap": 81.25}, "partly_crystallised": false, "strongest_bragg_peak_of_the_cations": 0.129, "closest_pair_across_without_hydrogen": {"atoms": "Se–O", "angstrom": 3.19}, "hydrogens_on_no_anion": 0, "oxygens_with_two_or_more_hydrogens": 0, "quench_ps": 14.7, "structure_from_learned_potential": {"lattice_angstrom": [[11.46, 0.0, 0.0], [-5.73, 9.924, 0.0], [0.0, 0.0, 27.013]], "sites_fractional": [["Mo", 0.1587, 0.6406, 0.0672], ["Se", 0.825, 0.3072, 0.0056], ["Se", 0.824, 0.3063, 0.1272], ["Mo", 0.3239, 0.9731, 0.0674], ["Se", 0.9912, 0.6412, 0.006], ["Se", 0.9909, 0.6393, 0.1277], ["Mo", 0.1577, 0.1403, 0.0682], ["Se", 0.8241, 0.8072, 0.0063], ["Se", 0.8244, 0.8073, 0.1292], ["Mo", 0.3248, 0.4747, 0.0681], ["Se", 0.9914, 0.1401, 0.0064], ["Se", 0.9913, 0.142, 0.129], ["Mo", 0.4902, 0.806, 0.0683], ["Se", 0.1592, 0.4743, 0.0059], ["Se", 0.1575, 0.4743, 0.1287], ["Mo", 0.4914, 0.307, 0.0681], ["Se", 0.1564, 0.9731, 0.007], ["Se", 0.1581, 0.9739, 0.1292], ["Mo", 0.6578, 0.6405, 0.0678], ["Se", 0.3246, 0.3072, 0.0078], ["Se", 0.3247, 0.3077, 0.1296], ["Mo", 0.8244, 0.9735, 0.0678], ["Se", 0.4912, 0.6404, 0.0067], ["Se", 0.4915, 0.6401, 0.1295], ["Mo", 0.6574, 0.1393, 0.0666], ["Se", 0.3253, 0.8073, 0.0062], ["Se", 0.3234, 0.8072, 0.1289], ["Mo", 0.8238, 0.4734, 0.0669], ["Se", 0.4903, 0.1404, 0.006], ["Se", 0.4916, 0.1395, 0.128], ["Mo", 0.9908, 0.8075, 0.0678], ["Se", 0.6567, 0.4734, 0.0063], ["Se", 0.6583, 0.4738, 0.129], ["Mo", 0.9923, 0.3082, 0.067], ["Se", 0.6566, 0.9707, 0.0069], ["Se", 0.6576, 0.9745, 0.1289], ["B", 0.3103, 0.7211, 0.6136], ["O", 0.8572, 0.0228, 0.6286], ["O", 0.2827, 0.3279, 0.8912], ["O", 0.0793, 0.3781, 0.2574], ["B", 0.3434, 0.869, 0.3294], ["B", 0.5365, 0.2193, 0.2565], ["O", 0.195, 0.7904, 0.7117], ["O", 0.4085, 0.7145, 0.5888], ["O", 0.8147, 0.7474, 0.3284], ["B", 0.8836, 0.5463, 0.5435], ["B", 0.7365, 0.1983, 0.8829], ["B", 0.5388, 0.7416, 0.5828], ["B", 0.5299, 0.6456, 0.8316], ["N", 0.2412, 0.5796, 0.7715], ["B", 0.1798, 0.8288, 0.7638], ["O", 0.0524, 0.7611, 0.7773], ["N", 0.6855, 0.7271, 0.4488], ["O", 0.472, 0.7039, 0.8045], ["O", 0.6282, 0.4601, 0.6629], ["B", 0.1568, 0.5072, 0.7284], ["B", 0.9444, 0.7741, 0.3334], ["B", 0.8385, 0.7285, 0.5696], ["N", 0.56, 0.9289, 0.4036], ["O", 0.1797, 0.6161, 0.6115], ["B", 0.9065, 0.1722, 0.373], ["O", 0.0742, 0.5454, 0.7048], ["O", 0.554, 0.6459, 0.5578], ["N", 0.413, 0.2443, 0.6589], ["B", 0.3378, 0.3112, 0.6624], ["O", 0.543, 0.183, 0.3051], ["O", 0.3496, 0.5754, 0.3129], ["B", 0.8599, 0.1337, 0.878], ["O", 0.2006, 0.2472, 0.6646], ["O", 0.1675, 0.4025, 0.7111], ["B", 0.6119, 0.9715, 0.4529], ["O", 0.9695, 0.1774, 0.4158], ["B", 0.3312, 0.325, 0.5008], ["B", 0.0209, 0.6571, 0.2834], ["B", 0.3816, 0.6977, 0.2937], ["O", 0.0791, 0.5771, 0.2795], ["O", 0.5203, 0.3268, 0.3646], ["O", 0.6319, 0.3144, 0.4593], ["B", 0.5698, 0.7299, 0.7064], ["B", 0.0155, 0.4513, 0.2598], ["N", 0.8779, 0.6315, 0.5834], ["O", 0.7627, 0.1773, 0.2696], ["O", 0.3715, 0.7092, 0.2444], ["B", 0.1091, 0.9068, 0.5263], ["B", 0.6788, 0.9758, 0.7343], ["O", 0.6372, 0.8959, 0.4863], ["O", 0.4354, 0.6786, 0.7183], ["B", 0.1203, 0.128, 0.5198], ["O", 0.6426, 0.8523, 0.6034], ["N", 0.9337, 0.0729, 0.8698], ["O", 0.3384, 0.834, 0.6402], ["N", 0.1405, 0.8176, 0.5174], ["B", 0.3837, 0.6549, 0.7658], ["O", 0.2359, 0.1057, 0.9013], ["N", 0.6716, 0.0875, 0.7125], ["N", 0.8689, 0.2625, 0.86], ["B", 0.9623, 0.9908, 0.8463], ["B", 0.3181, 0.4484, 0.8691], ["B", 0.5809, 0.4635, 0.3586], ["B", 0.9083, 0.5861, 0.6289], ["B", 0.0794, 0.2926, 0.2929], ["B", 0.9056, 0.3261, 0.813], ["O", 0.2486, 0.2217, 0.5319], ["B", 0.7139, 0.4296, 0.485], ["O", 0.4411, 0.0838, 0.8401], ["O", 0.2564, 0.8748, 0.8706], ["N", 0.8081, 0.2152, 0.6403], ["B", 0.7775, 0.8963, 0.6103], ["B", 0.3272, 0.2372, 0.892], ["O", 0.0388, 0.1581, 0.4936], ["O", 0.8869, 0.4065, 0.2418], ["O", 0.0004, 0.5723, 0.5208], ["B", 0.6484, 0.0752, 0.3932], ["O", 0.8141, 0.7389, 0.52], ["B", 0.076, 0.6597, 0.6944], ["N", 0.9631, 0.2207, 0.3237], ["B", 0.7163, 0.6491, 0.2988], ["O", 0.833, 0.8159, 0.6025], ["O", 0.4129, 0.4513, 0.6639], ["B", 0.6258, 0.2038, 0.44], ["B", 0.7269, 0.8645, 0.4648], ["O", 0.1879, 0.2742, 0.2946], ["N", 0.9995, 0.9138, 0.8236], ["B", 0.687, 0.1714, 0.6697], ["O", 0.6911, 0.6772, 0.2527], ["B", 0.5496, 0.5205, 0.6699], ["B", 0.544, 0.2278, 0.3508], ["N", 0.5873, 0.212, 0.6625], ["B", 0.2783, 0.328, 0.4043], ["O", 0.6534, 0.2787, 0.2294], ["B", 0.1283, 0.4927, 0.587], ["O", 0.6415, 0.2359, 0.8825], ["B", 0.1153, 0.2832, 0.6859], ["B", 0.459, 0.5557, 0.5254], ["B", 0.2086, 0.1946, 0.3265], ["B", 0.3294, 0.9608, 0.834], ["O", 0.9749, 0.6722, 0.3281], ["B", 0.8805, 0.1397, 0.6501], ["O", 0.1904, 0.4798, 0.5464], ["O", 0.2961, 0.9158, 0.7852], ["B", 0.8211, 0.1729, 0.3125], ["B", 0.3003, 0.882, 0.6782], ["O", 0.4207, 0.1935, 0.2349], ["B", 0.1614, 0.501, 0.8137], ["O", 0.6378, 0.5181, 0.3142], ["B", 0.5603, 0.3231, 0.6584], ["O", 0.7092, 0.5717, 0.8901], ["B", 0.7699, 0.2869, 0.2462], ["O", 0.6634, 0.6919, 0.8269], ["O", 0.5719, 0.5312, 0.3977], ["O", 0.2243, 0.0932, 0.3069], ["B", 0.748, 0.6676, 0.4782], ["N", 0.674, 0.1163, 0.4513], ["O", 0.9897, 0.6753, 0.6654], ["O", 0.6628, 0.8597, 0.7157], ["O", 0.8573, 0.6672, 0.8239], ["O", 0.0176, 0.3815, 0.6043], ["O", 0.5716, 0.163, 0.3895], ["O", 0.7384, 0.5487, 0.4645], ["O", 0.7698, 0.4291, 0.5293], ["O", 0.8166, 0.2768, 0.7729], ["B", 0.1761, 0.9654, 0.327], ["O", 0.4594, 0.2728, 0.8849], ["N", 0.4228, 0.8102, 0.3293], ["B", 0.267, 0.5829, 0.5135], ["O", 0.3519, 0.0124, 0.6878], ["O", 0.0743, 0.9962, 0.5354], ["O", 0.0083, 0.7253, 0.2444], ["O", 0.7283, 0.0296, 0.7815], ["O", 0.0258, 0.438, 0.8018], ["O", 0.865, 0.4516, 0.6321], ["O", 0.6145, 0.6528, 0.6837], ["O", 0.3043, 0.3163, 0.4523], ["O", 0.3836, 0.5928, 0.4967], ["B", 0.7434, 0.6447, 0.8476], ["B", 0.9484, 0.0971, 0.4559], ["B", 0.3808, 0.5657, 0.361], ["B", 0.5114, 0.1932, 0.8703], ["B", 0.7429, 0.1472, 0.7592], ["N", 0.4925, 0.6841, 0.3854], ["B", 0.8962, 0.3522, 0.6257], ["B", 0.4966, 0.8098, 0.3747], ["N", 0.2058, 0.4681, 0.858], ["O", 0.9809, 0.1965, 0.6848], ["O", 0.2238, 0.2126, 0.3766], ["O", 0.0425, 0.9037, 0.3421], ["B", 0.4407, 0.1375, 0.6703], ["B", 0.5859, 0.6534, 0.4111], ["N", 0.2585, 0.9088, 0.3286], ["O", 0.3041, 0.4471, 0.3844], ["O", 0.8565, 0.9629, 0.4556], ["B", 0.1236, 0.6895, 0.5122], ["O", 0.4526, 0.5349, 0.8608], ["O", 0.7353, 0.0887, 0.9052], ["O", 0.2299, 0.6724, 0.498], ["B", 0.969, 0.7865, 0.8102], ["O", 0.4443, 0.4309, 0.5221], ["N", 0.7658, 0.1251, 0.3612], ["H", 0.3437, 0.1522, 0.2572], ["H", 0.3989, 0.7987, 0.233], ["H", 0.0293, 0.7028, 0.2124], ["H", 0.756, 0.7667, 0.242], ["H", 0.1444, 0.0895, 0.9012], ["H", 0.1235, 0.3974, 0.8766], ["H", 0.2678, 0.9188, 0.902], ["H", 0.617, 0.5396, 0.8996]]}, "structure_after_r2scan": {"lattice_angstrom": [[11.46, 0.0, 0.0], [-5.73, 9.924, 0.0], [0.0, 0.0, 27.013]], "sites_fractional": [["Mo", 0.1077, 0.5986, 0.069], ["Se", 0.7758, 0.2656, 0.0077], ["Se", 0.7751, 0.2652, 0.1304], ["Mo", 0.2756, 0.9327, 0.0688], ["Se", 0.9412, 0.5983, 0.0073], ["Se", 0.9411, 0.5985, 0.1306], ["Mo", 0.1085, 0.0995, 0.0695], ["Se", 0.7749, 0.7655, 0.0074], ["Se", 0.7758, 0.7663, 0.1301], ["Mo", 0.2756, 0.433, 0.0698], ["Se", 0.9427, 0.0995, 0.0077], ["Se", 0.9418, 0.0994, 0.131], ["Mo", 0.4419, 0.7652, 0.0695], ["Se", 0.1091, 0.4322, 0.0077], ["Se", 0.1083, 0.433, 0.131], ["Mo", 0.4423, 0.2656, 0.0697], ["Se", 0.1075, 0.9319, 0.0078], ["Se", 0.1089, 0.9328, 0.1301], ["Mo", 0.6081, 0.5986, 0.0692], ["Se", 0.2757, 0.2664, 0.0089], ["Se", 0.2754, 0.2659, 0.1313], ["Mo", 0.7755, 0.9331, 0.069], ["Se", 0.4416, 0.5987, 0.0078], ["Se", 0.4425, 0.5992, 0.1313], ["Mo", 0.6085, 0.0982, 0.069], ["Se", 0.2753, 0.7654, 0.0076], ["Se", 0.2743, 0.7655, 0.1305], ["Mo", 0.7746, 0.4321, 0.0692], ["Se", 0.4428, 0.0995, 0.0076], ["Se", 0.4421, 0.0981, 0.1308], ["Mo", 0.9417, 0.765, 0.0689], ["Se", 0.6079, 0.4319, 0.0076], ["Se", 0.6084, 0.4327, 0.131], ["Mo", 0.9425, 0.2658, 0.0693], ["Se", 0.6078, 0.9312, 0.0076], ["Se", 0.6087, 0.9323, 0.1309], ["B", 0.3371, 0.7219, 0.6174], ["O", 0.8817, 0.0387, 0.6261], ["O", 0.2964, 0.301, 0.8901], ["O", 0.073, 0.3934, 0.2645], ["B", 0.3467, 0.8984, 0.3351], ["B", 0.533, 0.2556, 0.265], ["O", 0.2152, 0.792, 0.7058], ["O", 0.4361, 0.7006, 0.602], ["O", 0.8089, 0.7493, 0.3225], ["B", 0.9124, 0.5651, 0.5355], ["B", 0.7512, 0.1714, 0.8836], ["B", 0.5673, 0.738, 0.5914], ["B", 0.5427, 0.6093, 0.8248], ["N", 0.2528, 0.5707, 0.7718], ["B", 0.1993, 0.8234, 0.7589], ["O", 0.0716, 0.7561, 0.7714], ["N", 0.6939, 0.7631, 0.4517], ["O", 0.4894, 0.6784, 0.8018], ["O", 0.6418, 0.4673, 0.6595], ["B", 0.1689, 0.5082, 0.7275], ["B", 0.9424, 0.7877, 0.3248], ["B", 0.8638, 0.7469, 0.5671], ["N", 0.5533, 0.9566, 0.4114], ["O", 0.205, 0.6226, 0.6125], ["B", 0.889, 0.2193, 0.3843], ["O", 0.086, 0.5486, 0.7048], ["O", 0.5826, 0.6395, 0.568], ["N", 0.4278, 0.2498, 0.6538], ["B", 0.3503, 0.3144, 0.6586], ["O", 0.5383, 0.2176, 0.3139], ["O", 0.3735, 0.6175, 0.3131], ["B", 0.8874, 0.1247, 0.8762], ["O", 0.2128, 0.2492, 0.661], ["O", 0.1865, 0.4119, 0.7056], ["B", 0.6075, 0.9997, 0.4606], ["O", 0.9515, 0.2293, 0.428], ["B", 0.3425, 0.3386, 0.5012], ["B", 0.0507, 0.6988, 0.2726], ["B", 0.4025, 0.7417, 0.2964], ["O", 0.0939, 0.6077, 0.266], ["O", 0.5031, 0.3536, 0.3737], ["O", 0.5949, 0.3293, 0.4709], ["B", 0.5776, 0.7332, 0.7048], ["B", 0.0153, 0.4721, 0.2593], ["N", 0.8999, 0.6453, 0.5761], ["O", 0.7497, 0.1991, 0.2775], ["O", 0.4051, 0.7645, 0.2474], ["B", 0.1192, 0.9012, 0.4946], ["B", 0.6843, 0.9784, 0.7315], ["O", 0.6463, 0.9299, 0.4913], ["O", 0.4439, 0.6825, 0.7175], ["B", 0.1354, 0.128, 0.5001], ["O", 0.6701, 0.8592, 0.6047], ["N", 0.9739, 0.0783, 0.8664], ["O", 0.3655, 0.844, 0.6367], ["N", 0.1474, 0.8078, 0.4925], ["B", 0.3952, 0.6436, 0.7653], ["O", 0.2503, 0.082, 0.9074], ["N", 0.6831, 0.0925, 0.7091], ["N", 0.8793, 0.2449, 0.8578], ["B", 0.9904, 0.9897, 0.841], ["B", 0.3297, 0.4138, 0.8627], ["B", 0.5776, 0.4876, 0.3608], ["B", 0.9296, 0.5959, 0.6212], ["B", 0.0618, 0.3128, 0.3035], ["B", 0.9137, 0.3123, 0.8116], ["O", 0.2663, 0.2051, 0.5132], ["B", 0.6933, 0.451, 0.4896], ["O", 0.4552, 0.0693, 0.8373], ["O", 0.2591, 0.8628, 0.8643], ["N", 0.8275, 0.2267, 0.639], ["B", 0.8066, 0.9094, 0.6104], ["B", 0.3413, 0.2117, 0.895], ["O", 0.0564, 0.1823, 0.4914], ["O", 0.8828, 0.4256, 0.2464], ["O", 0.0365, 0.5799, 0.5245], ["B", 0.6278, 0.1045, 0.402], ["O", 0.8348, 0.7689, 0.5191], ["B", 0.0933, 0.6624, 0.6895], ["N", 0.9474, 0.2641, 0.3354], ["B", 0.7214, 0.6404, 0.2935], ["O", 0.8667, 0.8332, 0.6027], ["O", 0.4244, 0.4541, 0.662], ["B", 0.5964, 0.2227, 0.4505], ["B", 0.7338, 0.9003, 0.4667], ["O", 0.1567, 0.2743, 0.3081], ["N", 0.0249, 0.913, 0.816], ["B", 0.7043, 0.1808, 0.6671], ["O", 0.7193, 0.6448, 0.2437], ["B", 0.5614, 0.5252, 0.6671], ["B", 0.5244, 0.2522, 0.3596], ["N", 0.6035, 0.2201, 0.6589], ["B", 0.2843, 0.3684, 0.4106], ["O", 0.6474, 0.3061, 0.2369], ["B", 0.1515, 0.5002, 0.5869], ["O", 0.6473, 0.1955, 0.8875], ["B", 0.1312, 0.2894, 0.6834], ["B", 0.4792, 0.5563, 0.5364], ["B", 0.1915, 0.212, 0.3424], ["B", 0.3424, 0.9485, 0.8296], ["O", 0.9772, 0.6914, 0.3136], ["B", 0.8996, 0.1511, 0.6497], ["O", 0.2163, 0.4898, 0.5467], ["O", 0.3171, 0.9067, 0.7801], ["B", 0.8056, 0.2084, 0.3224], ["B", 0.3205, 0.8884, 0.6738], ["O", 0.4182, 0.2365, 0.2443], ["B", 0.1742, 0.4783, 0.8113], ["O", 0.6294, 0.519, 0.3143], ["B", 0.575, 0.3303, 0.6544], ["O", 0.7166, 0.5075, 0.8732], ["B", 0.7626, 0.3097, 0.2524], ["O", 0.6777, 0.6598, 0.8224], ["O", 0.5946, 0.5766, 0.3961], ["O", 0.2303, 0.1231, 0.3266], ["B", 0.7391, 0.6951, 0.4845], ["N", 0.6505, 0.1416, 0.4615], ["O", 0.0105, 0.6796, 0.6589], ["O", 0.6701, 0.8638, 0.7121], ["O", 0.8862, 0.6626, 0.823], ["O", 0.0402, 0.3883, 0.6038], ["O", 0.5426, 0.1819, 0.3993], ["O", 0.6738, 0.557, 0.4828], ["O", 0.8072, 0.4643, 0.5102], ["O", 0.818, 0.2746, 0.7734], ["B", 0.1723, 0.9857, 0.333], ["O", 0.4739, 0.2471, 0.8887], ["N", 0.4308, 0.8444, 0.3347], ["B", 0.3002, 0.5955, 0.5161], ["O", 0.3663, 0.0183, 0.683], ["O", 0.082, 0.991, 0.4963], ["O", 0.0765, 0.7995, 0.2401], ["O", 0.7254, 0.0268, 0.7797], ["O", 0.0388, 0.4137, 0.7979], ["O", 0.883, 0.4602, 0.6218], ["O", 0.6236, 0.6568, 0.6818], ["O", 0.3338, 0.3919, 0.4574], ["O", 0.4261, 0.6174, 0.5075], ["B", 0.7589, 0.6105, 0.8404], ["B", 0.9501, 0.1354, 0.4588], ["B", 0.394, 0.5999, 0.3618], ["B", 0.5241, 0.1673, 0.8721], ["B", 0.745, 0.1468, 0.7578], ["N", 0.496, 0.7148, 0.3906], ["B", 0.9162, 0.3612, 0.622], ["B", 0.4974, 0.84, 0.3812], ["N", 0.2192, 0.4363, 0.8531], ["O", 0.996, 0.2043, 0.6858], ["O", 0.2049, 0.2401, 0.3929], ["O", 0.0331, 0.9169, 0.3379], ["B", 0.456, 0.1438, 0.6658], ["B", 0.5948, 0.6885, 0.4138], ["N", 0.254, 0.9279, 0.3342], ["O", 0.3142, 0.4731, 0.3795], ["O", 0.8592, 0.0015, 0.4548], ["B", 0.1488, 0.6903, 0.5045], ["O", 0.4613, 0.4879, 0.8474], ["O", 0.7662, 0.0703, 0.9057], ["O", 0.2636, 0.682, 0.4968], ["B", 0.9904, 0.7825, 0.806], ["O", 0.4327, 0.4216, 0.5363], ["N", 0.7488, 0.169, 0.3715], ["H", 0.344, 0.2029, 0.2674], ["H", 0.4346, 0.8564, 0.2383], ["H", 0.119, 0.7975, 0.2095], ["H", 0.7861, 0.728, 0.2289], ["H", 0.1588, 0.0662, 0.9049], ["H", 0.138, 0.3661, 0.8725], ["H", 0.261, 0.908, 0.8948], ["H", 0.6215, 0.4607, 0.8807]]}, "definitions": "The barrier for holes is the channel's valence edge less the insulator's, and that for electrons is the insulator's conduction edge less the channel's. By our own rule, the glass's valence edge passes over one filled level for every 20 anions, which in oxides usually puts it 0.2 to 0.7 eV under the highest, and with nitrogen can put it further. Its conduction edge passes over up to as many empty levels that are spread over fewer than ten atoms.", "run_times": ["r²SCAN and HSE06 on the channel in our DFT code, 2 runs (3 to 12 atoms): 10 to 58 s each on 16 vCPUs (AMD EPYC).", "melt, quench and vibrations of the glass with PET-MAD, 6 runs (137 atoms): 1,628 to 3,449 s each on 4 vCPUs (AMD EPYC, Intel Xeon).", "r²SCAN relaxation of the glass in our DFT code, 6 runs (137 atoms): 357 to 791 s each on 16 vCPUs (AMD EPYC, Intel Xeon).", "levels of the glass in our DFT code, once with HSE06 and twice with dielectric-dependent PBE0, 6 runs (137 atoms): 206 to 301 s each on 16 vCPUs (AMD EPYC).", "melt and quench of the film with PET-MAD, 16 runs (170 atoms): 2,036 to 6,498 s each on 4 vCPUs (AMD EPYC, Intel Xeon).", "relaxation of the sheet on the film with PET-MAD and D3, 16 runs (206 atoms): 356 to 1,137 s each on 4 vCPUs (AMD EPYC, Intel Xeon).", "r²SCAN+rVV10 relaxation of the stack in our DFT code, 16 runs (206 atoms): 74 to 151 s each on 16 vCPUs (AMD EPYC, Intel Xeon)."]}